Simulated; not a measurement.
{"formula": "Zn2MnSbO6", "space_group": "P1", "property": "refractive index and optical absorption", "method": {"name": "r²SCAN+U by independent particles, moved to HSE06's gap, without excitons, local fields, phonons or spin–orbit coupling", "program": "dft", "known_error": "We have no test on magnets, and in our tests on 54 other crystals with direct gaps over 1.2 eV, it missed the refractive index measured below the gap by 3% on average."}, "notes": ["In a magnet one shift for all transitions is crude, and those within an ion's own shell, which colour many such crystals, are missing. If p, d or f levels of Sb form a band edge, spin–orbit coupling mixes them, which can brighten a weak or forbidden transition, though not one that parity forbids, and can shrink the spread between polarisations.", "The onsets share the error of HSE06's gap. In our tests on 44 magnetic insulators of 3d metals, HSE06 missed the measured gap, mostly an edge of absorption, by 0.7 eV on average, and was usually too wide.", "The remaining notes are on the crystal's structure and ground state.", "In our tests on oxides, the gap in r²SCAN with a U missed measured ones by 0.5 eV on average, and was about as often too wide as too narrow.", "r²SCAN+U can choose the wrong magnetic order, or give one to a crystal that really has none."], "values": {"refractive_index_at_long_wavelengths": 2.08, "electronic_permittivity": 4.31, "refractive_index_at_589_nm": 2.15, "refractive_index_at_589_nm_by_polarisation": {"at 64° from a": 2.02, "at 8° from c": 2.19, "at 27° from a": 2.23}, "birefringence_at_long_wavelengths": 0.165, "birefringence_at_589_nm": 0.205, "abbe_number": 19, "onset_of_direct_absorption_at_1_per_μm_eV": 2.98, "onset_above_band_gap_eV": 0.08, "onset_of_direct_absorption_at_10_per_μm_eV": 3.78, "direct_absorption_at_589_nm_per_μm": 0, "efficiency_of_an_ideal_solar_cell_0.5_μm_thick_by_direct_absorption_percent": 3.8}, "structure": {"cell": {"a": 5.074, "b": 5.203, "c": 5.343, "alpha": 63.14, "beta": 89.91, "gamma": 62.11}, "sites": [["Zn", "1a", 0, 0, 0], ["Zn", "1a", 0.4829, 0.0186, 0.4925], ["Mn", "1a", 0.267, 0.4602, 0.8409], ["Sb", "1a", 0.7694, 0.4551, 0.3479], ["O", "1a", 0.046, 0.2935, 0.1195], ["O", "1a", 0.1568, 0.2933, 0.6281], ["O", "1a", 0.3894, 0.5625, 0.1153], ["O", "1a", 0.5261, 0.5789, 0.6158], ["O", "1a", 0.6765, 0.9191, 0.1515], ["O", "1a", 0.8644, 0.9902, 0.6202]], "relaxed_in": "r²SCAN+U (U = 1.7 eV on Mn)", "starting_structure": "a calculated one from the Alexandria database"}, "ground_state": {"method": "r²SCAN+U", "program": "dft", "energy_above_hull_meV_per_atom": 41, "magnetic_order": "antiferromagnetic"}, "notes_on_the_results": {"notes": ["Every transition is moved up by 1.35 eV, which makes the least direct gap 2.90 eV, as in HSE06. That is also its band gap.", "The transition across r²SCAN+U's least direct gap is forbidden or nearly so: its Kane energy 2|p|²/m is under 0.01 eV. No transition at that point up to 3.0 eV higher has a mean Kane energy of 1 eV.", "Some polarisation reaches 1 per μm at 2.94 eV, and at 3.71 eV all of them do, a spread of 0.77 eV. The first polarisation lies at 29° from b and the last at 55° from b, 79° apart. In between, the strongest absorption falls back to 1.1 per μm, at 3.34 eV.", "Up to 10 eV, the mean ε₂, smoothed, has peaks of 3.6 at 6.5 eV and 3.0 at 9.5 eV.", "Sunlight (AM1.5G) offers 2.4 mA/cm² above the band gap of 2.90 eV, of which a film 500 nm thick on a mirror, with no reflection at its front, absorbs 1.6. With only the radiative loss of a perfect absorber with that gap, a film's efficiency would be 3.8%."]}, "run_times": {"this_property": ["HSE06 single point with band energies (20 atoms, 32 k-points, bands at 1 k-point, spin-polarised): 1.7 min on 16 vCPUs (AMD EPYC).", "r²SCAN+U single point with independent-particle optics, 2 runs (20 atoms, 192 k-points, spin-polarised): 65 s (1 k-point for the optics, 37 empty bands) and 30 min (61 empty bands) on 16 vCPUs (AMD EPYC).", "Together these used 8.6 vCPU-hours."]}}